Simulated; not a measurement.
{"formula": "Sr2Pd2Au15", "space_group": "R-3m", "property": "optical response and colour of a metal", "method": {"name": "r²SCAN", "program": "dft", "known_error": "In our tests on 21 metals, its reflectance near 633 nm missed the measured one by 4 percentage points in the median, but by 19 to 28 in copper, TiN and AuAl₂, and in an earlier test by 38 in VN."}, "notes": ["The spectrum is that of independent particles, without local fields or spin–orbit coupling. The free electrons' damping isn't calculated, but taken as 0.1 eV. The transitions between bands are smeared by 0.1 eV, and their lifetimes, which would smooth peaks and dips, are left out.", "A reflectance is a flat surface's at normal incidence, and the colour is that of its mirror reflection in daylight. They and ε are means over polarisations. The film is free-standing and has that mean ε, and the sunlight is AM1.5G. The sphere is far smaller than the wavelength, and a value for a range is a mean over photon energy.", "r²SCAN puts the filled d bands of Au too high, so any transitions from them begin too low, in a true metal by some tenths of an eV.", "The lowest plasmon is taken as the first energy at which ε₁ rises through zero with an ε₂ under 2, or under 5 if that zero is sharp."], "values": {"unscreened_plasma_energy_of_free_electrons_eV": 5.38, "least_unscreened_plasma_energy_over_polarisations_eV": 4.86, "polarisation_of_plasmon_and_onset": "along c", "lowest_plasmon_eV": null, "interband_onset_eV": null, "reflectance_percent": {"450 nm": 48, "550 nm": 57, "633 nm": 62, "650 nm": 62}, "permittivity_at_633_nm": {"ε1": -8.0, "ε2": 15}, "interband_ε2": {"0.5 eV": 52, "0.75 eV": 28, "1 eV": 20, "1.25 eV": 18, "1.5 eV": 19, "2 eV": 14, "3 eV": 9.4, "5 eV": 4.2}, "plasmonic_quality_−ε1/ε2_at_633_nm": 0.52, "colour_CIELAB": {"L*": 81, "a*": 1, "b*": 9, "C*": 9}, "sunlight_absorbed_by_an_opaque_piece_percent": 35, "daylight_through_a_10_nm_film_percent": 34, "width_of_hyperbolic_range_eV": 0.0, "absorption_of_a_small_sphere_in_water_um2_per_um3": {"400 to 700 nm": 24, "700 to 1350 nm": 5.6}, "mean_interband_ε2_from_800_to_2500_nm": 24}, "structure": {"cell": {"a": 9.603, "c": 13.991}, "sites": [["Sr", "6c", 0, 0, 0.3337], ["Pd", "6c", 0, 0, 0.0981], ["Au", "9d", 0.5, 0, 0.5], ["Au", "18f", 0.2991, 0, 0], ["Au", "18h", 0.1651, 0.8349, 0.4843]], "relaxed_in": "r²SCAN", "starting_structure": "a calculated one from the Alexandria database"}, "ground_state": {"method": "r²SCAN", "program": "dft", "energy_above_hull_meV_per_atom": 23, "magnetic_order": "none"}, "notes_on_the_results": {"notes": ["The free electrons' plasma energy is 5.38 eV (4.9 across c and 6.3 along c). The plasmon is given for light polarised along c, where the crystal conducts best. That polarisation's ε₁ first rises through zero at 5.86 eV, but with an ε₂ of 3.2 that is too damped to count as a plasmon. With such a loss a zero counts only if its width is under a fifth of its energy, and this one's width is 3.36 eV. That polarisation has no plasmon up to 24 eV.", "For light polarised along c, the ε₂ of the transitions between bands is already over 1 at 0.3 eV, the lowest energy that is looked at, so no onset is given.", "At 633 nm, depending on the polarisation, it reflects 62% across c and 60% along c, a contrast of 2 points.", "The absorption of a small sphere of it in water has no strong, clear peak between 0.5 and 5 eV, but rises to 93 μm² per μm³ by 5 eV. The sphere's plasmon needs ε₁ near −3.5 and a small ε₂.", "From 5.86 eV to 6.09 eV, ε₁ is negative for one polarisation and positive for another. But to count as hyperbolic it has to be larger in size than ε₂ in both, and no such range is 0.05 eV wide. Within that stretch it comes nearest at 5.95 eV, where ε is −0.17 + 3.5i across c and 0.17 + 3.2i along c."]}, "run_times": {"this_property": ["r²SCAN single point with independent-particle optics (19 atoms, 175 k-points, 299 bands, k·p interpolation between the k-points): 6.8 min on 4 vCPUs (Intel Xeon)."]}}